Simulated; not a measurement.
{"formula": "K2HgThI6", "space_group": "R3", "property": "Bader charges", "method": {"name": "r²SCAN+rVV10, with Bader's analysis of the density", "program": "our DFT code", "known_error": "In our tests on over 100 crystals, our DFT code's and VASP's mean charges of an element differed by 0.01 e in the median, and by about 0.3 e at most, in perchlorates, where our DFT code's match a calculation with all the electrons."}, "notes": ["A Bader charge is not an oxidation state: in a salt it's usually smaller, and in an alloy it also counts how the atoms share the space.", "Our own script averages the atoms' charges, and gives any maximum of the density on a bond between two like atoms of a non-metal or metalloid to those atoms.", "The values leave out spin–orbit coupling.", "The remaining notes are on the crystal's structure and ground state.", "The gap of a halide in r²SCAN+rVV10 is typically 25 to 35% too narrow, by our tests.", "With spin–orbit coupling a gap in r²SCAN+rVV10 is usually too narrow, so it needn't be nearer the real one than the gap without."], "structure": {"cell": {"a": 8.31, "c": 24.595}, "sites": [["K", "3a", 0, 0, 0], ["K", "3a", 0, 0, 0.4772], ["Hg", "3a", 0, 0, 0.1527], ["Th", "3a", 0, 0, 0.6519], ["I", "9b", 0.0276, 0.7139, 0.5788], ["I", "9b", 0.0536, 0.3505, 0.3916]], "relaxed_in": "r²SCAN+rVV10", "starting_structure": "a calculated one from the Alexandria database"}, "values": {"mean_charges_e": {"K": 0.84, "Hg": -0.04, "Th": 2.25, "I": -0.65}, "mean_basin_volumes_Å3": {"K": 22.8, "Hg": 47.5, "Th": 22.9, "I": 56.8}}, "ground_state": {"method": "r²SCAN+rVV10", "program": "our DFT code", "energy_above_hull_meV_per_atom": 93, "magnetic_order": "none"}, "notes_on_the_results": {"notes": ["The basins leave out 7% of the cell, where the density is under 0.001 electrons per bohr³."]}, "run_times": {"this_property": ["Our DFT code, r²SCAN+rVV10 single point with Bader charges (10 atoms, 98 k-points): 2.0 min on 4 vCPUs (Intel Xeon)."]}}